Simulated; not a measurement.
{"formula": "Sc5AsS5", "space_group": "C2/m", "property": "electron–phonon coupling and superconductivity", "method": {"name": "Harmonic phonons and their coupling to the electrons by linear response in r²SCAN, without spin–orbit coupling, and then the isotropic Eliashberg equations, with an assumed μ* of 0.13, the conventional value (arXiv:cond-mat/9604124), which we take at the phonons' root mean square energy", "program": "dft", "known_error": "In our tests on 39 superconductors it gave 0.3 to 5.5 times the measured transition temperature, and typically 1.3 times, on 20 its λ was typically 1.5 times the value inferred from experiment, and a few metals that hardly superconduct, or don't, got transitions of up to 12 K."}, "notes": ["The mesh of phonons stands for a supercell 12 Å wide. The electrons' smearing of 0.4 eV, with which the phonons were calculated, can hide a weak charge-density wave. For the sums over the Fermi surface, the phonons and their coupling were interpolated onto a much denser mesh.", "A transition temperature of zero means that none was found down to 0.1 K."], "caution": "Some of these results are doubtful; see the notes after them.", "structure": {"cell": {"a": 11.731, "b": 5.251, "c": 7.414, "beta": 108.35}, "sites": [["Sc", "2a", 0, 0, 0], ["Sc", "4i", 0.3338, 0, 0.66], ["Sc", "4i", 0.338, 0, 0.1771], ["As", "2b", 0, 0.5, 0], ["S", "2d", 0, 0.5, 0.5], ["S", "4i", 0.1684, 0, 0.3327], ["S", "4i", 0.1716, 0, 0.8402]], "relaxed_in": "r²SCAN", "starting_structure": "a guess, made by putting other elements into a known structure and scaling its cell"}, "values": {"electron_phonon_coupling_lambda": 0.26, "lambda_by_the_element_that_moves": {"Sc": 0.13, "As": 0.02, "S": 0.1}, "three_lowest_branches_share_of_lambda_percent": 7, "most_strongly_coupled_share_of_the_zone_that_gives_half_of_lambda_percent": 43, "superconducting_temperature_K": 0.0, "superconducting_temperature_at_other_mu_star_K": {"0.10": 0, "0.16": 0}, "superconducting_temperature_anisotropic_K": 0.0, "sommerfeld_coefficient_with_phonon_enhancement_mJ_per_K2_per_mol_of_formula_units": 10, "states_of_both_spins_at_fermi_level_per_eV_per_atom": 0.31, "plasma_energy_eV": 3.7, "root_mean_square_fermi_speed_1e6_m_per_s": 0.58, "coupling_weighted_logarithmic_mean_phonon_energy_meV": 25, "coupling_weighted_root_mean_square_phonon_energy_meV": 28, "lambda_times_mean_square_phonon_energy_meV2": 200, "phonon_energy_below_which_half_of_lambda_lies_meV": 25, "highest_phonon_energy_meV": 41}, "ground_state": {"method": "r²SCAN", "program": "dft", "energy_above_hull_meV_per_atom": 11, "magnetic_order": "none"}, "notes_on_the_results": {"notes": ["With an eighth of the points on the mesh for the Fermi surface, λ comes out within 1%. The full mesh's density of states is within 3% of the converged one. The phonons' own mesh wasn't refined. The phonons were calculated directly at none of the wavevectors that would double the primitive cell, so an instability there could be missed."]}, "run_times": {"this_property": ["r²SCAN single point (11 atoms, 36 k-points): 8 s on 4 vCPUs (Intel Xeon).", "r²SCAN single point (11 atoms, 450 k-points): 12 s on 16 vCPUs (Intel Xeon).", "r²SCAN relaxation (11 atoms, 200 k-points, 2 steps): 19 s on 16 vCPUs (Intel Xeon).", "r²SCAN DFPT electron–phonon coupling with its ground state, Boltzmann resistivity and Eliashberg equations (11 atoms, 243 k-points, 9-point q-mesh, 4,608-point fine k- and q-mesh): 61 min on 60 vCPUs (Intel Xeon).", "Together these used 61 vCPU-hours."]}}